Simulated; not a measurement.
{"formula": "Ni4PdCu7", "space_group": "P-1", "property": "magnetic ground state among collinear orders", "method": {"name": "r²SCAN", "program": "dft", "known_error": "On metals of V to Ni other than oxides and halides in our tests, it told rightly whether a magnet has a net moment or is an antiferromagnet in 82 of 96, made strong magnets' net moments 14% too large on average, and gave moments to 13 of 22 that have no magnetic order. Its competing phases and elements may have used any of our builds. Put on one zero, their energies agreed within 0.13 meV per atom in nine of ten, but about one magnetic run in fifty ended in another state."}, "notes": ["The moments are spins alone, and a site's is that within a sphere whose radius is about 0.4 of its atom's shortest bond.", "A label such as Ni1 counts that element's sites, in the structure's order.", "Plain r²SCAN's moments in the antiferromagnetic metals that we tested were about right where the measured ones are large, but 1 to 2 μB too high where those are about 2 μB or less. Plain r²SCAN also gives moments, small or large, to many metals that have no magnetic order."], "caution": "Some of these results are doubtful; see the notes after them.", "structure": {"cell": {"a": 4.348, "b": 5.089, "c": 6.657, "alpha": 100.95, "beta": 108.47, "gamma": 89.94}, "sites": [["Ni", "2i", 0.0005, 0.1714, 0.6606], ["Ni", "2i", 0.497, 0.5871, 0.3363], ["Pd", "1a", 0, 0, 0], ["Cu", "1c", 0, 0.5, 0], ["Cu", "2i", 0.0023, 0.3385, 0.3382], ["Cu", "2i", 0.4913, 0.9156, 0.6618], ["Cu", "2i", 0.4975, 0.2587, 0.9988]], "relaxed_in": "r²SCAN", "starting_structure": "a calculated one from the Alexandria database"}, "values": {"magnetic_order": "antiferromagnetic", "kind_of_order_is_decided_in_this_method": false, "net_moment_μB_per_formula_unit": 0.0, "site_moments_μB": {"Ni1": [0.44, -0.44], "Ni2": [0.42, -0.42]}, "list_of_orders": [{"order": "the ground state's order (spins opposed in none of the Ni1–Ni1 pairs at 2.49 Å, none of the Ni2–Ni2 pairs at 2.50 Å and half at 4.40 Å)", "energy_meV_per_magnetic_atom": -1.5}, {"order": "spins opposed in all of the Ni1–Ni1 pairs at 2.49 Å, all of the Ni2–Ni2 pairs at 2.50 Å and all at 4.40 Å", "energy_meV_per_magnetic_atom": -0.9}, {"order": "spins opposed in all of the Ni1–Ni1 pairs at 2.49 Å, all of the Ni2–Ni2 pairs at 2.50 Å and all at 4.40 Å (0.3 μB on Ni)", "energy_meV_per_magnetic_atom": -0.9}, {"order": "parallel spins", "energy_meV_per_magnetic_atom": 0}]}, "ground_state": {"method": "r²SCAN", "program": "dft", "energy_above_hull_meV_per_atom": 64}, "notes_on_the_results": {"notes": ["By their coarse meshes of k-points, the list's energies can be several meV off.", "The magnetic order is undecided, since the lowest states are too close to rank with confidence. One of them has a net moment of 1.4 μB per formula unit, and the values are for another. Spins are parallel out to 4.35 Å, and opposed in half of the Ni2–Ni2 pairs at 4.40 Å and in 1/3 of the Ni1–Ni2 pairs at 4.43 Å. The spins form (001) layers 2.0 to 4.2 Å apart, two up and two down. DFT often gives a metal weak moments that the real one lacks, so this one's may not be real.", "This is the lowest state found from 35 collinear starts. The list's distances and energies, per Ni, are from rougher runs with fewer k-points, on the structure relaxed from parallel spins. With the full k-points, and relaxed only where that promised a gain, this state lies 2.4 meV per Ni below parallel spins. Relaxing this order promised next to no gain, so its structure is the one to which the parallel start relaxed. The list leaves out further states, from −0.8 up."]}}